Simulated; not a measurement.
{"material": "amorphous In₂O₃", "defect": "Mn in place of In", "method": "These results are calculated by density functional theory, in the hybrid HSE06 unless a key names another functional. The film is modelled by 6 periodic cells, with no surface, which were chosen from 8 for a low energy and a wide gap. First the learned potential PET-MAD-S 1.6 quenched them from the melt at about 60 K/ps, with springs to keep hot anions from pairing. r²SCAN then aged each by keeping whichever of over 100 local disturbances lowered it, and r²SCAN+rVV10 relaxed it to zero stress. Plain r²SCAN then relaxed its atoms once more. Each site is a random In atom of a cell. The film only relaxes about the defect, and isn't melted or annealed with it, so an impurity that was there during growth may be bonded otherwise. Our plane-wave PAW DFT code relaxed each charge at fixed volume and spin, first in r²SCAN (500 eV) from distorted starts and from the neighbouring charges' structures, and then in HSE06 (450 eV) from the best of those, at the k-point (¼, ¼, ¼), with Γ too for the band edges. Spin–orbit coupling and zero-point motion are left out. Charged cells have Kumagai and Oba's correction, and vertical levels that of Gake et al., both in our own code, with the film's dielectric constants from perturbation theory in r²SCAN, at Γ in one to three of its cells.", "known_error": "In our tests, mostly on vacancies, H and main-group guests in oxides and nitrides, a site's thermodynamic level in HSE06 moved by 0.05 eV in VASP at the same structures (root mean square), by 0.2 in a cell four times as large, and by 0.2 with 60% more starts, which moved a mean of six sites by 0.1. Most hardly moved, and a few by 1 eV or more. Those starts moved HSE06's vertical levels by 0.4 eV, and formation energies in both HSE06 and r²SCAN by 0.2, apart from two sites in Si₃N₄. Where we compared them, HSE06's gaps of such cells lay from about 1.5 eV under measured ones (SiO₂ and AlN) to about 1 over (Nb₂O₅), so whether a level near an edge is in a real film's gap isn't settled.", "check_against_measurements": "In HSE06, eleven vertical levels in amorphous oxides were 0.9 eV from measured absorption, photoemission and detrapping energies (root mean square), which misses our bar of 0.6, though an absorption also has the attraction that these leave out. The error in a change was 1.2 eV, against 2.1 for predicting none. HSE06's thermodynamic levels in two silicate glasses failed against redox potentials in melts: under 80% of pairs were in order, and changes were worse than predicting none. A melt compensates each charge and these cells don't, and the errors follow the defect's charge, by about 1 eV for each unit.", "definitions": "A level is the Fermi level at which two relaxed charges are equal in energy, whatever barrier lies between them. A vertical level keeps the atoms of its first charge, and has no attraction between electron and hole. Each method's edges are its own highest filled and lowest empty levels of the same cell with nothing added. They can be tail states, and they and the film's own traps can lie on the miscoordinated atoms that a fast quench leaves. U is the level at which a charge gains an electron less that at which it loses one. It is given only at sites where every carrier is on or beside the defect, and the spin on the Mn changes in both steps with no bond between anions made or broken, so its mean needn't be the difference of the mean levels. A carrier counts as spread if under about half of it lies in a sphere of 15 atoms' volume. So small a cell can't hold a shallow, hydrogen-like state. A state with no unpaired electron is spin-restricted. Each method has its own state of each charge, which is the lowest that it found, except that one with a spread carrier has to be 0.7 eV lower to count, and one with a carrier trapped elsewhere 0.5 eV. Charges that weren't tried can be lower, as the film itself can trap further carriers. A bond is any contact within 0.45 Å of the covalent radii's sum that no third atom bridges at over 80°. Formation energies have the Fermi level at the method's own valence edge, and exchange atoms with δ-Mn and tetragonal In. They leave out what the glass itself gained, where undoing the defect shows a gain. If the Mn held all the change, its formal valence would be the charge plus 3. An atom's spin or share is that in its Voronoi cell.", "charges_tried": ["+2", "+1", "0", "−1"], "site": "3 of 6", "place_angstrom": [11.67, 1.39, 7.48], "bonds_of_the_In_that_was_there_in_r2scan": "O at 2.08, O at 2.13, O at 2.16, O at 2.22, O at 2.26, O at 2.46 Å", "the_host_cells_atoms_by_number_of_bonds_in_r2scan": {"In": {"5": 12, "6": 27, "7": 3}, "O": {"3": 9, "4": 54}}, "structure_before_relaxing_made_from_the_r2scan_host": {"lattice_angstrom": [[11.157, -0.24, 0.018], [-0.244, 11.034, -0.193], [0.017, -0.194, 11.084]], "positions_angstrom": {"In1": [0.47, 8.95, 3.51], "In2": [3.55, 8.64, 10.26], "In3": [1.09, 5.48, 7.4], "In4": [9.21, 4.5, 9.95], "In5": [7.95, 6.46, 6.85], "In6": [1.01, 10.67, 9.83], "In7": [0.74, 6.39, 1.38], "In8": [0.86, 4.03, 4.41], "In9": [8.56, 1.21, 9.35], "In10": [6.11, 6.5, 10.21], "In11": [6.25, 3.25, 8.93], "In12": [3.61, 3.58, 2.26], "In13": [5.99, 6.28, 3.59], "In14": [4.14, 3.35, 5.49], "In15": [9.55, 10.64, 0.84], "In16": [5.46, 0.88, 3.47], "In17": [9.49, 3.65, 6.98], "In18": [9.84, 6.18, 4.03], "In19": [6.58, 3.97, 1.04], "In20": [2.51, 0.36, 5.22], "In21": [7.52, 0.49, 6.23], "In22": [6.46, 9.7, 0.56], "In23": [8.75, 7.3, 1.02], "In24": [5.17, 8.95, 5.55], "In25": [7.95, 8.87, 3.91], "In26": [1.12, 2.9, 10.88], "In27": [4.37, 0.89, 0.36], "In28": [7.74, 9.24, 8.67], "In29": [1.61, 0.7, 2.09], "In30": [5.0, 0.0, 8.32], "In31": [10.63, 7.41, 9.22], "In32": [3.22, 5.49, 10.63], "In33": [4.6, 6.03, 7.37], "In34": [2.7, 6.57, 4.72], "In35": [7.37, 3.56, 4.64], "In36": [2.17, 9.01, 7.15], "In37": [3.51, 8.71, 2.14], "In38": [9.76, 3.06, 2.04], "In39": [10.11, 0.87, 4.12], "In40": [3.2, 2.87, 8.47], "In41": [10.21, 9.56, 6.38], "O42": [4.48, 7.74, 3.77], "O43": [10.48, 7.41, 2.28], "O44": [2.34, 7.29, 11.41], "O45": [11.59, 2.15, 3.17], "O46": [0.45, 10.48, 7.79], "O47": [2.77, 2.06, 6.6], "O48": [2.87, 4.49, 3.97], "O49": [7.67, 5.64, 0.16], "O50": [9.03, -0.25, 7.83], "O51": [0.63, 6.06, 5.23], "O52": [3.76, 10.48, 6.22], "O53": [8.0, 10.67, 10.46], "O54": [8.98, 1.17, 2.35], "O55": [1.64, 1.67, 9.26], "O56": [5.71, 4.85, 5.12], "O57": [0.26, 1.12, 0.41], "O58": [8.79, 10.46, 4.99], "O59": [6.82, 1.4, 8.03], "O60": [1.27, 7.44, 8.21], "O61": [9.19, 7.98, 7.71], "O62": [7.86, 4.43, 8.14], "O63": [9.8, 8.12, 4.79], "O64": [3.57, 1.82, 3.9], "O65": [5.04, 8.04, 0.63], "O66": [2.92, 9.96, 8.8], "O67": [5.2, 10.19, 10.09], "O68": [8.83, 2.22, 5.49], "O69": [5.4, 2.26, 1.7], "O70": [1.91, 7.46, 2.98], "O71": [3.68, 7.68, 6.34], "O72": [5.12, 5.07, 2.12], "O73": [2.73, 2.16, 1.0], "O74": [2.94, 5.16, 6.44], "O75": [2.05, 4.72, 1.01], "O76": [7.92, 3.87, 2.69], "O77": [4.59, 1.72, 9.54], "O78": [6.85, 7.59, 5.31], "O79": [4.83, 3.87, 7.57], "O80": [2.47, 10.46, 0.33], "O81": [7.9, 6.83, 2.96], "O82": [4.1, 6.83, 9.28], "O83": [-0.35, 10.62, 2.59], "O84": [10.3, 5.34, 8.24], "O85": [6.23, 9.78, 7.26], "O86": [6.24, 10.34, 4.36], "O87": [10.07, 2.36, 8.57], "O88": [10.81, 4.73, 2.88], "O89": [7.68, 2.82, 10.48], "O90": [2.0, 4.4, 9.26], "O91": [10.4, 3.61, 0.18], "O92": [8.73, 5.08, 5.48], "O93": [10.6, 9.11, 10.46], "O94": [0.36, 3.59, 6.43], "O95": [6.38, 6.82, 8.09], "O96": [7.57, 8.02, 10.38], "O97": [6.04, 2.02, 5.14], "O98": [8.12, 9.28, 1.8], "O99": [5.14, -0.52, 1.96], "O100": [1.11, 9.32, 5.44], "O101": [5.18, 4.52, 10.42], "O102": [0.42, 0.77, 5.58], "O103": [10.32, 6.18, 10.9], "O104": [2.32, 10.29, 3.16], "Mn105": [11.67, 1.39, 7.48]}}, "gap_in_hse06_ev": 2.2, "gap_in_r2scan_ev": 1.2, "levels": [{"charges": "+2/+1", "above_valence_edge_in_hse06_ev": 0.84, "below_conduction_edge_in_hse06_ev": 1.36, "above_valence_edge_in_r2scan_ev": 0.41, "notes_on_hse06": ["Here the spin changes on the atoms beside the Mn, and hardly on the Mn itself."]}, {"charges": "+1/0", "above_valence_edge_in_hse06_ev": 1.64, "below_conduction_edge_in_hse06_ev": 0.56, "above_valence_edge_in_r2scan_ev": 1.35}, {"charges": "0/−1", "above_valence_edge_in_hse06_ev": 2.45, "below_conduction_edge_in_hse06_ev": -0.25, "above_valence_edge_in_r2scan_ev": 2.03, "notes_on_hse06": ["Here it lies above the conduction edge, so charge −1 is at best metastable."]}], "vertical_levels": [{"from_charge": "+2", "to_charge": "+1", "above_valence_edge_in_hse06_ev": 2.27, "below_conduction_edge_in_hse06_ev": -0.07, "notes_on_hse06": ["Here it lies within the conduction band."]}, {"from_charge": "+1", "to_charge": "+2", "above_valence_edge_in_hse06_ev": -0.21, "below_conduction_edge_in_hse06_ev": 2.41, "notes_on_hse06": ["Here it lies within the valence band."]}, {"from_charge": "0", "to_charge": "+1", "above_valence_edge_in_hse06_ev": 0.16, "below_conduction_edge_in_hse06_ev": 2.04}, {"from_charge": "−1", "to_charge": "0", "above_valence_edge_in_hse06_ev": 0.8, "below_conduction_edge_in_hse06_ev": 1.4}], "u_by_charge_in_hse06_ev": {"0": 0.81}, "states_in_hse06": [{"charge": "+2", "unpaired_electrons": 2, "carriers": "on or beside the defect", "lowest_of_the_charges_tried_at_fermi_levels": "below 0.84 eV", "formation_energy_in_r2scan_ev": -2.21, "correction_included_in_hse06_ev": 0.25, "bonds_of_the_added_Mn": "O at 1.83, O at 1.84, O at 1.88, O at 1.90, O at 1.96, O at 2.10 Å", "atoms_with_most_spin": [{"atom": "Mn105", "spin": 2.91}, {"atom": "O87", "spin": -0.48, "from_the_added_atom_angstrom": 1.8, "bonds": "Mn at 1.84, In at 2.21, In at 2.30 Å"}, {"atom": "O50", "spin": -0.41, "from_the_added_atom_angstrom": 3.3, "bonds": "In at 2.19, In at 2.25, In at 2.29, In at 2.30 Å"}], "other_minima": [{"uncorrected_energy_over_this_in_hse06_ev": 0.15, "unpaired_electrons": 4, "carriers": "some trapped elsewhere in the film"}, {"uncorrected_energy_over_this_in_hse06_ev": 0.21, "unpaired_electrons": 2}], "unpaired_electrons_tried_in_either_method": [0, 2, 4], "starts": {"HSE06": 3, "r²SCAN": 19}, "largest_force_ev_per_angstrom": 0.016, "relaxed_positions_of_atoms_that_moved_over_0.15_angstrom": {"In5": [8.2, 6.78, 6.66], "In9": [8.43, 1.35, 9.4], "In10": [6.15, 6.38, 10.05], "In11": [6.08, 3.05, 9.03], "In12": [3.58, 3.8, 2.08], "In17": [9.54, 3.51, 6.96], "In28": [7.78, 9.3, 8.81], "In31": [10.82, 7.47, 9.35], "In32": [3.15, 5.6, 10.4], "In33": [4.77, 5.9, 7.23], "In37": [3.66, 8.9, 2.3], "O44": [2.0, 7.26, 10.95], "O46": [0.47, 10.78, 7.7], "O47": [2.48, 1.81, 6.8], "O55": [1.39, 1.82, 9.16], "O59": [6.65, 1.21, 8.01], "O60": [1.16, 7.41, 8.0], "O61": [9.29, 8.12, 7.92], "O62": [8.21, 3.41, 8.57], "O63": [9.54, 7.85, 5.17], "O64": [3.55, 1.77, 4.2], "O65": [4.83, 8.12, 0.73], "O69": [5.23, 2.35, 1.88], "O70": [2.02, 7.5, 2.88], "O75": [2.02, 4.82, 0.88], "O77": [4.38, 1.64, 9.53], "O79": [4.81, 3.7, 7.54], "O82": [4.28, 6.92, 9.16], "O85": [6.14, 9.45, 7.53], "O86": [6.24, 10.41, 4.51], "O87": [10.16, 1.59, 8.05], "O89": [7.12, 2.37, 10.73], "O91": [10.19, 3.4, 0.0], "O94": [0.43, 3.44, 6.5], "O95": [6.72, 6.13, 7.99], "O96": [7.43, 7.98, 10.45], "O99": [5.23, -0.43, 2.07], "Mn105": [11.85, 1.3, 7.37]}}, {"charge": "+1", "unpaired_electrons": 3, "carriers": "on or beside the defect", "lowest_of_the_charges_tried_at_fermi_levels": "above 0.84 eV and below 1.64 eV", "formation_energy_in_r2scan_ev": -1.8, "correction_included_in_hse06_ev": 0.01, "bonds_of_the_added_Mn": "O at 1.82, O at 1.85, O at 1.88, O at 1.97, O at 1.97, O at 2.13 Å", "atoms_with_most_spin": [{"atom": "Mn105", "spin": 2.94}], "other_minima": [{"uncorrected_energy_over_this_in_hse06_ev": 0.26, "unpaired_electrons": 3}], "unpaired_electrons_tried_in_either_method": [1, 3], "starts": {"HSE06": 3, "r²SCAN": 17}, "largest_force_ev_per_angstrom": 0.029, "relaxed_positions_of_atoms_that_moved_over_0.15_angstrom": {"In5": [8.19, 6.77, 6.64], "In10": [6.17, 6.35, 10.05], "In11": [6.14, 3.02, 9.04], "In12": [3.6, 3.75, 2.12], "In17": [9.59, 3.53, 6.98], "In30": [4.95, -0.13, 8.4], "In31": [10.76, 7.43, 9.33], "In32": [3.18, 5.56, 10.45], "In33": [4.77, 5.92, 7.24], "In37": [3.63, 8.9, 2.29], "In41": [10.14, 9.65, 6.47], "O44": [2.04, 7.23, 11.0], "O46": [0.4, 10.85, 7.74], "O47": [2.54, 1.88, 6.78], "O50": [8.79, -0.32, 7.71], "O55": [1.5, 1.79, 9.2], "O59": [6.64, 1.18, 7.99], "O60": [1.18, 7.42, 8.03], "O61": [9.26, 8.08, 7.93], "O62": [8.16, 3.49, 8.49], "O63": [9.52, 7.87, 5.17], "O64": [3.57, 1.79, 4.17], "O65": [4.83, 8.12, 0.74], "O66": [2.78, 9.87, 8.81], "O67": [5.12, 10.23, 10.21], "O69": [5.26, 2.32, 1.85], "O77": [4.44, 1.64, 9.56], "O79": [4.86, 3.71, 7.55], "O82": [4.28, 6.88, 9.19], "O85": [5.96, 9.31, 7.61], "O86": [6.24, 10.4, 4.53], "O87": [10.27, 1.88, 8.19], "O89": [7.3, 2.4, 10.69], "O91": [10.28, 3.48, 0.07], "O95": [6.7, 6.16, 7.98], "O96": [7.42, 7.96, 10.45], "O99": [5.23, -0.44, 2.08], "O100": [0.94, 9.38, 5.49], "O102": [0.38, 0.95, 5.71], "Mn105": [11.85, 1.38, 7.42]}}, {"charge": "0", "unpaired_electrons": 4, "carriers": "on or beside the defect", "lowest_of_the_charges_tried_at_fermi_levels": "above 1.64 eV", "formation_energy_in_r2scan_ev": -0.45, "bonds_of_the_added_Mn": "O at 1.88, O at 1.88, O at 2.01, O at 2.05, O at 2.12 Å", "atoms_with_most_spin": [{"atom": "Mn105", "spin": 3.77}], "unpaired_electrons_tried_in_either_method": [0, 2, 4], "starts": {"HSE06": 1, "r²SCAN": 19}, "largest_force_ev_per_angstrom": 0.036, "relaxed_positions_of_atoms_that_moved_over_0.15_angstrom": {"In5": [7.86, 6.32, 6.82], "In6": [0.94, 10.81, 9.73], "In8": [0.9, 3.91, 4.54], "In9": [8.46, 1.09, 9.32], "In14": [4.34, 3.34, 5.47], "In28": [7.45, 9.0, 8.48], "In30": [4.87, 0.06, 8.23], "In33": [4.51, 6.1, 7.47], "In35": [7.51, 3.5, 4.57], "In40": [3.13, 2.97, 8.36], "In41": [10.09, 9.49, 6.48], "O44": [2.39, 7.36, 11.54], "O46": [0.19, 10.86, 7.74], "O47": [3.13, 2.04, 6.54], "O50": [8.78, -0.45, 7.86], "O52": [3.67, 10.41, 6.13], "O53": [7.94, 10.82, 10.66], "O55": [1.54, 1.81, 9.12], "O56": [5.86, 4.78, 5.05], "O60": [1.14, 7.52, 8.14], "O66": [2.77, 9.98, 8.72], "O80": [2.44, 10.58, 0.23], "O85": [6.02, 9.78, 7.19], "O87": [9.97, 2.19, 8.52], "O94": [0.45, 3.47, 6.61], "O97": [6.15, 1.98, 5.04], "O100": [0.94, 9.47, 5.53], "O102": [0.56, 1.06, 5.61]}}, {"charge": "−1", "unpaired_electrons": 5, "carriers": "on or beside the defect", "formation_energy_in_r2scan_ev": 1.58, "correction_included_in_hse06_ev": 0.13, "bonds_of_the_added_Mn": "O at 2.01, O at 2.06, O at 2.11, O at 2.12 Å", "atoms_with_most_spin": [{"atom": "Mn105", "spin": 4.63}], "other_minima": [{"uncorrected_energy_over_this_in_hse06_ev": 0.06, "unpaired_electrons": 5}, {"uncorrected_energy_over_this_in_hse06_ev": 0.64, "unpaired_electrons": 3, "carriers": "some away from the defect"}], "unpaired_electrons_tried_in_either_method": [1, 3, 5], "starts": {"HSE06": 3, "r²SCAN": 22}, "largest_force_ev_per_angstrom": 0.027, "relaxed_positions_of_atoms_that_moved_over_0.15_angstrom": {"In12": [3.59, 3.66, 2.13], "In16": [5.28, 0.84, 3.45], "In29": [1.75, 0.67, 2.16], "In32": [3.12, 5.49, 10.47], "In36": [2.13, 8.77, 7.22], "In37": [3.49, 8.52, 2.11], "In40": [3.04, 2.69, 8.35], "O46": [0.3, 9.64, 8.07], "O47": [2.83, 2.11, 6.4], "O55": [1.43, 1.52, 9.13], "O56": [5.74, 4.98, 5.24], "O60": [1.39, 7.16, 8.34], "O64": [3.24, 1.47, 3.66], "O68": [8.65, 2.19, 5.53], "O70": [1.9, 7.27, 2.99], "O87": [9.9, 2.51, 8.66], "O90": [1.94, 4.24, 9.21], "O93": [10.57, 9.05, 10.65], "O97": [5.76, 2.22, 4.91], "O102": [0.34, 0.66, 5.82], "O104": [2.34, 10.0, 3.06], "Mn105": [11.35, 1.51, 7.51]}}]}